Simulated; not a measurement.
{"material": "amorphous SiO₂/largely crystalline HfO₂ with an oxide layer of 75% Be and 25% Th", "family": "dipole layers between amorphous silica and largely crystalline hafnia", "design": {"dopant": "Be", "codopant": "Th", "share": 25}, "added_cations_1e14_per_cm2": {"Be": 5.44, "Th": 1.81}, "method": "Learned potentials made this structure. NEP89 quenched the two films, and PET-MAD relaxed them, and then, with every mass set to 25 u, melted the middle of the stack at 5000 K, held it at 3200 K for 4.5 ps, cooled it to 1400 K in 9 ps and then to 100 K, and relaxed it. r²SCAN at 500 eV (PAW, Γ point, dipole correction) then relaxed it for up to 12 steps, towards 0.12 eV/Å. Atoms tagged 0 stayed where the potentials put them, and those tagged 2 moved as one body. The undoped stacks' and crystalline oxides' values were calculated beforehand in the DFT code, with the same PAW files. A threshold shift is the vacuum step of a blank, which is the same stack with a layer of HfO₂, less this stack's.", "check_against_measurements": "This method missed its check: for six elements, differences between mean shifts were 0.32 V off, where 0.25 was allowed and predicting no change gives 0.44. That supports a large change's direction, and not its size. The other quantities are unchecked. No measured shift was compared for Be. No measured shift was compared for Th.", "limits": "There is no silicon channel, gate metal or fixed charge, and the layer was put at the interface by hand. The potentials have no explicit long-range electrostatics. PET-MAD's energies favour large dipoles more than r²SCAN's do, so it probably exaggerates differences between layers. The slab's free faces can set its gap. The melt's height is fixed by an assumed volume for each oxide, which the added thickness mostly repeats.", "note": "This is one small glass. Its step scatters from glass to glass by 0.6 to 1.2 V, depending on the layer, so only the mean of many is a prediction. A state's shares are as the DFT code divides it among the atoms, and another division would give other shares.", "zero_of_the_shifts": "The blank only adds HfO₂ to HfO₂, which should shift nothing, yet its vacuum step lies 0.26 ± 0.05 V from that of the stack with no layer, for an unknown cause. So the zero of these shifts is unsure by about that much, and those from the blank were mostly more negative than the measured ones. This layer's mean shift is negative from the blank and positive from the stack with no layer, so the calculation doesn't show which way it moves a threshold.", "threshold_shift_of_all_cells_V": {"mean": -0.109, "standard_error": 0.065, "cells": 127, "mean_from_the_stack_with_no_layer": 0.157}, "left_out_of_the_mean_because": "the gap was under 0.2 eV", "r2SCAN": {"vacuum_step_hafnia_less_silica_eV": -3.302, "slab_gap_eV": 0.039, "highest_filled_state_shares": {"O": 0.96, "Si": 0.04, "Hf": 0.0, "Be": 0.0, "Th": 0.0}, "lowest_empty_state_shares": {"O": 0.4, "Si": 0.0, "Hf": 0.6, "Be": 0.0, "Th": 0.0}, "threshold_shift_V": 1.709, "largest_force_left_eV_per_angstrom": 0.061, "dopants": {"Be": {"effective_coordination_number": 3.37, "oxygen_bond_angstrom": 1.581, "share_of_its_oxygens_on_Si": 0.69, "share_of_its_oxygens_on_Hf": 0.44}, "Th": {"effective_coordination_number": 5.92, "oxygen_bond_angstrom": 2.349, "share_of_its_oxygens_on_Si": 0.5, "share_of_its_oxygens_on_Hf": 0.64}}, "Si_O_Si_bridges": 39, "oxygens_on_one_Si": 18, "O_O_bonds": 0}, "structure_from_the_learned_potentials": {"cell_angstrom": [10.5, 10.5, 28.0], "elements": "O O O Si O O Si O O Si Si Si O O Si Si O Si O Si O Si Si Si O O Si O Si O O O Si Si O O Si O O Si O O Si O O O O O O O O O O Si O Si Si O O Si O O O O O O O O Si O O O O O O O Hf Hf Hf Hf Hf Hf O Hf O Hf O O O O Hf O Hf O O O Hf O O Hf O O O O O O Hf Hf O O O O Hf Hf O O O O O O O O O O Hf O O O O O Hf Hf Hf Hf O Hf O Hf O O O O O Hf O O O O Be Th Be O O Be O Be O O Be O Th Be", "tags": "100100001000001110111101111100100010100001000010111100110001100001110101211222212111111212221122221122111111212121212111212221212211222212121221111111111111111111", "positions_angstrom": [[1.432, 9.807, 12.522], [1.394, 6.51, 7.367], [8.62, 4.161, 5.109], [1.298, 3.835, 11.965], [8.257, 10.079, 8.649], [5.277, 7.773, 5.581], [3.845, 8.242, 6.149], [9.301, 0.424, 6.548], [5.251, 8.657, 9.802], [4.896, 7.31, 8.86], [1.675, 0.043, 8.735], [8.517, 4.153, 8.237], [9.757, 8.275, 7.281], [2.667, 0.768, 7.698], [1.585, 8.998, 13.861], [7.099, 3.698, 10.642], [6.244, 1.562, 13.436], [6.628, 7.547, 6.435], [4.491, 6.123, 9.871], [2.98, 1.536, 10.869], [3.935, 2.13, 9.746], [6.811, 8.132, 14.921], [4.367, 3.67, 6.152], [5.274, 8.704, 11.414], [1.836, 7.591, 11.259], [10.306, 3.688, 12.514], [8.812, 3.672, 13.07], [1.736, 2.493, 11.147], [2.022, 5.938, 5.984], [6.277, 7.185, 8.002], [0.128, 8.437, 14.392], [3.202, 4.806, 6.018], [3.911, 0.792, 6.687], [8.727, 9.536, 7.199], [6.417, 2.633, 9.63], [3.847, 7.892, 7.753], [0.603, 6.581, 10.937], [3.892, 2.138, 5.729], [4.679, 3.568, 7.741], [0.535, 7.675, 8.087], [0.061, 2.708, 6.278], [7.941, 3.01, 11.839], [7.195, 4.681, 5.78], [7.486, 8.92, 6.367], [1.434, 8.998, 8.331], [0.747, 5.16, 5.267], [10.048, 6.701, 12.148], [3.81, 9.864, 5.906], [0.033, 7.034, 9.498], [8.831, 2.568, 14.275], [5.826, 9.904, 12.402], [3.826, 1.172, 12.171], [7.202, 4.192, 7.318], [10.064, 4.243, 5.929], [7.818, 8.343, 13.645], [5.09, 5.927, 11.396], [5.148, 2.332, 8.67], [7.341, 6.294, 5.718], [0.371, 0.977, 8.534], [4.95, 0.668, 13.202], [2.336, 0.077, 10.251], [2.702, 7.331, 5.395], [9.688, 4.899, 7.38], [8.979, 2.593, 8.354], [5.714, 4.137, 5.302], [3.851, 5.968, 12.486], [5.945, 4.583, 11.395], [8.098, 4.636, 9.734], [9.943, 1.676, 7.402], [5.94, 7.255, 11.818], [5.21, 1.019, 7.683], [3.721, 8.723, 11.824], [9.992, 0.781, 22.891], [4.261, 6.65, 17.787], [1.833, 9.982, 15.142], [1.243, 3.175, 20.875], [2.995, 4.592, 21.356], [1.243, 1.929, 22.463], [8.249, 7.174, 22.466], [10.235, 5.547, 17.275], [6.495, 4.593, 21.355], [8.401, 3.145, 18.73], [2.282, 4.0, 13.212], [8.209, 8.499, 18.822], [3.028, 3.952, 19.063], [3.217, 0.321, 16.372], [4.493, 1.487, 17.507], [8.254, 8.423, 20.883], [1.257, 4.104, 17.088], [1.244, 5.702, 21.075], [9.996, 9.838, 21.369], [1.246, 8.424, 20.882], [1.151, 2.921, 18.742], [2.714, 7.796, 13.9], [9.999, 8.47, 22.845], [2.994, 8.472, 22.839], [8.244, 1.927, 22.461], [2.992, 3.224, 22.831], [10.301, 5.955, 15.415], [9.269, 6.805, 13.945], [9.993, 3.223, 22.836], [4.744, 0.454, 21.072], [9.66, 7.166, 18.414], [0.634, 9.245, 17.11], [6.313, 9.681, 19.202], [6.639, 7.28, 18.503], [4.739, 8.36, 18.736], [2.99, 5.207, 17.104], [4.746, 5.706, 21.068], [7.229, 1.586, 15.925], [6.492, 3.223, 22.827], [1.637, 1.286, 17.547], [2.992, 9.84, 21.365], [6.345, 0.38, 17.234], [2.999, 6.029, 22.884], [6.5, 4.375, 19.176], [8.246, 0.45, 21.076], [10.124, 4.368, 19.187], [10.0, 1.776, 19.239], [10.039, 9.597, 19.314], [2.994, 0.784, 22.887], [1.595, 6.537, 17.846], [1.242, 0.452, 21.078], [4.742, 3.18, 20.872], [6.494, 9.841, 21.364], [9.703, 0.171, 15.515], [6.496, 6.03, 22.883], [6.673, 9.656, 15.453], [8.25, 3.174, 20.874], [8.247, 5.703, 21.072], [10.073, 0.5, 17.586], [4.988, 3.022, 18.74], [4.743, 1.93, 22.457], [4.747, 7.176, 22.462], [9.995, 6.028, 22.888], [9.996, 4.59, 21.36], [4.756, 4.118, 17.067], [1.246, 7.175, 22.467], [9.376, 2.411, 17.034], [6.497, 8.472, 22.836], [4.589, 9.501, 17.069], [4.745, 8.428, 20.88], [6.492, 0.783, 22.885], [1.065, 8.25, 18.744], [3.391, 5.637, 15.139], [7.79, 7.167, 15.816], [8.251, 5.072, 13.624], [8.33, 4.684, 17.286], [3.893, 7.062, 14.673], [8.002, 0.377, 13.969], [3.164, 5.064, 13.668], [1.26, 5.086, 10.918], [2.895, 9.157, 19.162], [3.007, 7.385, 12.319], [6.77, 1.897, 18.611], [0.259, 9.507, 15.582], [8.222, 10.069, 17.617], [5.388, 7.351, 14.949], [2.236, 9.221, 11.353], [4.213, 0.479, 14.656], [6.384, 5.72, 16.948], [8.506, 2.444, 15.785]]}, "structure_after_r2SCAN": {"cell_angstrom": [10.5, 10.5, 28.0], "elements": "O O O Si O O Si O O Si Si Si O O Si Si O Si O Si O Si Si Si O O Si O Si O O O Si Si O O Si O O Si O O Si O O O O O O O O O O Si O Si Si O O Si O O O O O O O O Si O O O O O O O Hf Hf Hf Hf Hf Hf O Hf O Hf O O O O Hf O Hf O O O Hf O O Hf O O O O O O Hf Hf O O O O Hf Hf O O O O O O O O O O Hf O O O O O Hf Hf Hf Hf O Hf O Hf O O O O O Hf O O O O Be Th Be O O Be O Be O O Be O Th Be", "tags": "100100001000001110111101111100100010100001000010111100110001100001110101211222212111111212221122221122111111212121212111212221212211222212121221111111111111111111", "positions_angstrom": [[1.341, 9.594, 12.385], [1.394, 6.51, 7.367], [8.62, 4.161, 5.109], [1.259, 3.724, 11.889], [8.257, 10.079, 8.649], [5.277, 7.773, 5.581], [3.845, 8.242, 6.149], [9.301, 0.424, 6.548], [5.212, 8.654, 9.812], [4.896, 7.31, 8.86], [1.675, 0.043, 8.735], [8.517, 4.153, 8.237], [9.757, 8.275, 7.281], [2.667, 0.768, 7.698], [1.498, 8.837, 13.748], [7.116, 3.659, 10.614], [6.126, 1.548, 13.445], [6.628, 7.547, 6.435], [4.518, 6.1, 9.861], [2.967, 1.476, 10.845], [3.964, 2.117, 9.791], [6.746, 8.003, 14.848], [4.367, 3.67, 6.152], [5.255, 8.668, 11.414], [1.928, 7.439, 11.128], [10.292, 3.591, 12.521], [8.779, 3.577, 13.021], [1.67, 2.378, 11.08], [2.022, 5.938, 5.984], [6.277, 7.185, 8.002], [0.057, 8.284, 14.311], [3.202, 4.806, 6.018], [3.911, 0.792, 6.687], [8.727, 9.536, 7.199], [6.426, 2.618, 9.607], [3.847, 7.892, 7.753], [0.644, 6.48, 10.848], [3.892, 2.138, 5.729], [4.679, 3.568, 7.741], [0.535, 7.675, 8.087], [0.061, 2.708, 6.278], [7.931, 2.903, 11.795], [7.195, 4.681, 5.78], [7.486, 8.92, 6.367], [1.434, 8.998, 8.331], [0.747, 5.16, 5.267], [10.122, 6.613, 12.094], [3.81, 9.864, 5.906], [0.016, 6.992, 9.472], [8.739, 2.497, 14.243], [5.772, 9.874, 12.42], [3.723, 1.107, 12.205], [7.202, 4.192, 7.318], [10.064, 4.243, 5.929], [7.767, 8.198, 13.59], [5.123, 5.882, 11.368], [5.148, 2.332, 8.67], [7.341, 6.294, 5.718], [0.371, 0.977, 8.534], [4.855, 0.615, 13.218], [2.376, 0.011, 10.232], [2.702, 7.331, 5.395], [9.688, 4.899, 7.38], [8.979, 2.593, 8.354], [5.714, 4.137, 5.302], [3.882, 5.892, 12.464], [5.98, 4.543, 11.398], [8.112, 4.624, 9.75], [9.943, 1.676, 7.402], [5.94, 7.226, 11.802], [5.21, 1.019, 7.683], [3.712, 8.659, 11.86], [9.802, 0.491, 22.742], [4.096, 6.401, 17.652], [1.703, 9.888, 14.984], [1.053, 2.884, 20.726], [2.806, 4.302, 21.208], [1.053, 1.639, 22.314], [8.059, 6.884, 22.317], [10.05, 5.302, 17.118], [6.305, 4.303, 21.207], [8.207, 2.901, 18.597], [2.283, 3.89, 13.103], [8.023, 8.224, 18.651], [2.835, 3.708, 18.928], [3.052, 0.091, 16.318], [4.333, 1.233, 17.434], [8.064, 8.133, 20.735], [1.087, 3.885, 16.935], [1.055, 5.412, 20.927], [9.806, 9.548, 21.22], [1.056, 8.134, 20.734], [0.934, 2.686, 18.583], [2.632, 7.645, 13.841], [9.809, 8.18, 22.697], [2.804, 8.182, 22.69], [8.054, 1.637, 22.312], [2.802, 2.934, 22.682], [10.177, 5.79, 15.292], [9.227, 6.703, 13.803], [9.803, 2.933, 22.688], [4.554, 0.164, 20.923], [9.504, 6.922, 18.262], [0.551, 9.056, 16.969], [6.144, 9.418, 19.057], [6.449, 7.002, 18.389], [4.573, 8.111, 18.594], [2.821, 4.97, 16.964], [4.556, 5.416, 20.919], [7.159, 1.434, 15.875], [6.302, 2.933, 22.678], [1.476, 1.054, 17.477], [2.802, 9.55, 21.216], [6.197, 0.178, 17.081], [2.809, 5.739, 22.736], [6.332, 4.126, 19.038], [8.056, 0.16, 20.928], [9.914, 4.133, 19.051], [9.795, 1.514, 19.145], [9.856, 9.324, 19.167], [2.804, 0.494, 22.738], [1.426, 6.293, 17.705], [1.052, 0.162, 20.929], [4.552, 2.89, 20.724], [6.304, 9.551, 21.216], [9.569, -0.003, 15.41], [6.306, 5.74, 22.735], [6.544, 9.542, 15.302], [8.06, 2.884, 20.726], [8.057, 5.413, 20.924], [9.895, 0.254, 17.482], [4.814, 2.788, 18.608], [4.553, 1.64, 22.308], [4.557, 6.886, 22.314], [9.805, 5.738, 22.74], [9.806, 4.299, 21.212], [4.593, 3.874, 16.934], [1.056, 6.885, 22.318], [9.329, 2.221, 16.959], [6.307, 8.182, 22.688], [4.423, 9.241, 16.933], [4.555, 8.138, 20.732], [6.302, 0.493, 22.736], [0.897, 8.001, 18.587], [3.366, 5.471, 15.047], [7.667, 7.087, 15.846], [8.186, 4.993, 13.492], [8.131, 4.41, 17.07], [3.833, 6.908, 14.573], [7.896, 0.304, 13.83], [3.181, 4.931, 13.564], [1.215, 4.955, 10.829], [2.723, 8.912, 19.03], [3.015, 7.282, 12.259], [6.598, 1.651, 18.503], [0.168, 9.385, 15.449], [8.05, 9.821, 17.484], [5.335, 7.186, 14.84], [2.254, 9.101, 11.261], [4.143, 0.359, 14.67], [6.194, 5.509, 16.762], [8.416, 2.32, 15.735]]}, "run_times": ["melt and quench of 2 cells with the learned potential PET-MAD, 64 runs (162 atoms): 2,350 to 7,315 s each on 4 vCPUs (AMD EPYC, Intel Xeon).", "r²SCAN relaxation, 128 runs (162 atoms): 141 to 1,270 s each on 16 vCPUs (AMD EPYC, Intel Xeon).", "HSE06 single point, 4 runs (162 atoms): 645 to 1,052 s each on 16 vCPUs (AMD EPYC, Intel Xeon)."]}